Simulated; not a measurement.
{"formula": "Ba3Cr2TaO9", "space_group": "Ama2", "property": "band gap", "method": {"name": "HSE06, without phonons or spin–orbit coupling, but for the values that name the coupling", "program": "dft", "known_error": "In our tests on 44 magnetic insulators of 3d metals, HSE06 missed the measured gap, mostly an edge of absorption, by 0.7 eV on average, and was usually too wide."}, "notes": ["HSE06's band edges were sought on its k-mesh, at points where the ground state's bands lie at or near their edges, and where its own levels pointed to a narrower gap. So a place that symmetry doesn't fix is usually taken from those bands, and is only rough.", "HSE06 can hold up moments and open a false gap in a compound that is really a metal, as many with one d electron or a mixed valence are.", "That is with the moments along c, and is only an estimate, since a magnet's band edges may be other states in the two methods.", "Coordinates of k are in the reciprocal axes of the conventional cell.", "The remaining notes are on the crystal's structure and ground state.", "The crystal's structure is within 0.1 Å of space group P6_3/mmc.", "r²SCAN+U can choose the wrong magnetic order, or give one to a crystal that really has none.", "With a U, an order of the d orbitals can distort a crystal far more than it really does."], "values": {"band_gap_eV": 1.01, "gap_type": "indirect", "valence_top_at": "zone-boundary point k = (0.5, 0.5, 0.5)", "conduction_bottom_at": "near k = (0, 0.51, 0.18)", "least_direct_gap_eV": 1.25, "least_direct_gap_at": "near k = (0.04, 0.77, 0.26)", "band_gap_with_spin_orbit_eV": 1.01, "sizes_of_the_largest_moments_within_atomic_spheres_μB": {"Cr": 2.11, "O": 0.16}}, "structure": {"cell": {"a": 14.053, "b": 9.918, "c": 5.709}, "sites": [["Ba", "4b", 0.25, 0.0013, 0], ["Ba", "8c", 0.0973, 0.1668, 0.4973], ["Cr", "8c", 0.1584, 0.3341, 0.9995], ["Ta", "4a", 0, 0, 0.9986], ["O", "4b", 0.25, 0.2592, 0.2201], ["O", "4b", 0.25, 0.2621, 0.7822], ["O", "4b", 0.25, 0.4814, 0.997], ["O", "8c", 0.0808, 0.1648, 0.9961], ["O", "8c", 0.0807, 0.4169, 0.2464], ["O", "8c", 0.0808, 0.4177, 0.7435]], "relaxed_in": "r²SCAN+U (U = 1 eV on Cr)", "starting_structure": "a guess, made by putting other elements into another crystal's structure, and relaxing or resizing it with learned potentials"}, "ground_state": {"method": "r²SCAN+U", "program": "dft", "energy_above_hull_meV_per_atom": 13, "band_gap_eV": 0.21, "band_gap_with_spin_orbit_eV": 0.21, "magnetic_order": "antiferromagnetic"}, "notes_on_the_results": {"notes": ["Spin–orbit coupling doesn't change the gap in r²SCAN+U on this structure, and so is taken not to change HSE06's.", "The coupling changes the ground state's gap by at most a third, and on average narrows its direct gaps by under a third of the least one, so the bands are taken not to be inverted by it.", "The remaining notes are on the crystal's structure and ground state.", "The crystal's relaxation began in space group P6_3/mmc with 30 atoms in the primitive cell, and didn't keep that symmetry."]}, "run_times": {"this_property": ["HSE06 single point with band energies, 3 runs (30 atoms, 32 k-points, spin-polarised): from 3.0 min (bands at 2 k-points) to 8.0 min (bands at 17 k-points) on 16 vCPUs (AMD EPYC), summing to 19 min."]}}